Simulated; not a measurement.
{"formula": "Mg2InSn2", "space_group": "P4/mbm", "property": "Bader charges", "method": {"name": "r²SCAN, with Bader's analysis of the density", "program": "our DFT code", "known_error": "In our tests on over 100 crystals, our DFT code's and VASP's mean charges of an element differed by 0.01 e in the median, and by about 0.3 e at most, in perchlorates, where our DFT code's match a calculation with all the electrons."}, "notes": ["A Bader charge is not an oxidation state: in a salt it's usually smaller, and in an alloy it also counts how the atoms share the space.", "Our own script averages the atoms' charges, and gives any maximum of the density on a bond between two like atoms of a non-metal or metalloid to those atoms.", "Electrons between the atoms, as in an electride, count as an atom's unless the density has a maximum there.", "The values leave out spin–orbit coupling.", "The remaining notes are on the crystal's structure and ground state.", "r²SCAN puts grey tin, the reference for Sn, about 0.1 eV per atom too far below white tin, the metal (against the real difference in Mehl et al., arXiv:2010.07168). So a metal's formation energy can be about 0.1 eV too high for each Sn atom, as our fit to measured intermetallics also finds, with a wide scatter. That changes its energy above the hull only where elemental Sn is a competing phase."], "values": {"mean_charges_e": {"Mg": 1.5, "In": 0.08, "Sn": -1.54}, "mean_basin_volumes_Å3": {"Mg": 7.7, "In": 28.9, "Sn": 40.0}}, "structure": {"cell": {"a": 8.885, "c": 3.149}, "sites": [["Mg", "4g", 0.1338, 0.6338, 0], ["In", "2b", 0, 0, 0.5], ["Sn", "4h", 0.3377, 0.8377, 0.5]], "relaxed_in": "r²SCAN", "starting_structure": "a calculated one from the Alexandria database"}, "ground_state": {"method": "r²SCAN", "program": "our DFT code", "energy_above_hull_meV_per_atom": 88, "magnetic_order": "none"}, "run_times": {"this_property": ["Our DFT code, r²SCAN single point with Bader charges (10 atoms, 352 k-points): 22 s on 4 vCPUs (AMD EPYC)."]}}